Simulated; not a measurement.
{"formula": "La3Pd3Cu2", "space_group": "Cmcm", "property": "orbital make-up of the electronic states", "method": {"name": "r²SCAN, with Löwdin's projections of the states", "program": "our DFT code", "known_error": "In our tests on 61 crystals, our DFT code and VASP agreed within 0.05 eV on a centre and 1 point on a share nine times in ten, but another choice of orbitals often changes a share by 10 to 60% of itself, and typically moves a centre by 0.1 eV, or by 0.3 for an early metal's d and 0.7 for a metal's p."}, "notes": ["Our DFT code projects the states on free atoms' orbitals, made orthogonal by Löwdin's method, and our own script averages over energy, so counts and shares are approximate.", "A shell's centre is the mean energy of the middle 80% of its filled states, over all its element's atoms, and its marks are the means around their 10% and 90% points. Its count includes its share of the bonds, so a formally empty shell has one too.", "Energies are from the Fermi level, and states are counted down to −12 eV, or −17 for La 5d. A shell may have gaps between its marks, so its centre is a mean and needn't be a level. Weight in a distant band can pull a mark far out, and the centre too.", "Densities of states are of both spins, and are converged to about 5%, except beside narrow peaks and in dips. Those at the Fermi level are averaged over about 0.1 eV, so beside a steep edge they take in its tail.", "The rest of the states lies in shells that aren't named, such as most elements' outer s, or in no orbital, as between the atoms. Most metals' empty p shells aren't projected on, so their neighbours' counts and shares take in part of that weight.", "The d shell of La is wide enough to take in part of the neighbours' states, so its weight in the filled states and at the Fermi level can be too high.", "The f shell of La is empty in the free atom, so its count is mixed in from other states, and its weight in the filled states and at the Fermi level depends much on the projection."], "structure": {"cell": {"a": 4.355, "b": 10.923, "c": 15.083}, "sites": [["La", "4c", 0, 0.12, 0.25], ["La", "8f", 0, 0.3938, 0.0977], ["Pd", "4c", 0, 0.8336, 0.25], ["Pd", "8f", 0, 0.1084, 0.0461], ["Cu", "8f", 0, 0.3045, 0.6075]], "relaxed_in": "r²SCAN", "starting_structure": "a calculated one from the Alexandria database"}, "values": {"filled_shells": {"La 5d": {"electrons_per_atom": 2.1, "centre_eV": -2.32, "lower_mark_eV": -4.4, "upper_mark_eV": -0.3}, "La 4f": {"electrons_per_atom": 0.2, "centre_eV": -2.23, "lower_mark_eV": -4.0, "upper_mark_eV": -0.3}, "Pd 4d": {"electrons_per_atom": 9.3, "centre_eV": -3.21, "lower_mark_eV": -4.2, "upper_mark_eV": -2.0}, "Cu 3d": {"electrons_per_atom": 9.7, "centre_eV": -2.96, "lower_mark_eV": -3.9, "upper_mark_eV": -2.0}}, "states_at_the_fermi_level_per_eV_per_atom": 0.54, "mean_states_per_eV_per_atom_in_ranges_from_the_fermi_level": {"−1.5 to 0 eV": 0.47, "−0.3 to 0 eV": 0.54, "0 to 0.3 eV": 0.65, "0 to 1.5 eV": 0.99}, "shares_at_the_fermi_level_percent": {"La 5d": 60, "Pd 4d": 9, "La 4f": 5, "Cu 3d": 4, "the rest": 23}, "states_at_the_fermi_level_per_eV_per_atom_of_its_element": {"La 5d": 0.87, "La 4f": 0.066, "Pd 4d": 0.13, "Cu 3d": 0.079}}, "ground_state": {"method": "r²SCAN", "program": "our DFT code", "energy_above_hull_meV_per_atom": 41, "magnetic_order": "none"}, "notes_on_the_results": {"notes": ["Within 1.5 eV of the Fermi level the density of states, per eV and atom and averaged over about 0.1 eV, is highest (1.55) at +1.30 eV. Within 1.5 eV of the Fermi level it is lowest (0.40) at −1.30 eV."]}, "run_times": {"this_property": ["Our DFT code, r²SCAN single point with density of states (16 atoms, 243 k-points, 1,280-point k-mesh for the density of states): 56 s on 16 vCPUs (AMD EPYC)."]}}